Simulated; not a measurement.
{"formula": "SrPb2NpO6", "space_group": "R3", "property": "effective masses", "method": {"name": "r²SCAN without spin–orbit coupling or phonons, as the bare bands' conductivity masses, averaged over each edge's carriers at 300 K", "program": "The DFT code and BoltzTraP2 26.3.1"}, "notes": ["A carrier's mass is the harmonic mean over directions.", "The distance to the next band is the least at one k-point, among the states within 0.1 eV of the edge.", "A density-of-states mass is that of one band with both spins which would hold as many carriers.", "The moments are held in their order, which a real crystal may have lost at 300 K. Another order, even of nearly the same energy, can halve or double a heavy mass.", "Values are capped at 50 mₑ. A heavier mass is only rough, and the interpolation's noise can make it far too light.", "In reality an actinide's 5f bands are much changed by spin–orbit coupling and by correlation, which are left out, so the figures for any edge that is made of them are only a rough guide.", "Coordinates of k are in the reciprocal axes of the conventional cell.", "The remaining notes are on the crystal's structure and ground state.", "A partly filled 5f shell has several states in r²SCAN, and a calculation can end in one that is up to 0.1 eV per atom above the lowest, with another gap and another ranking of the magnetic orders.", "The ground state's moments on neptunium are the spins alone, without the orbital moments that spin–orbit coupling brings. The real moments on neptunium, and their order, may be quite different, or they may vanish.", "r²SCAN puts the filled 5f levels of neptunium too high and the empty ones too low, so the real gap may be much wider than r²SCAN's, as it was by 1.5 to 2 eV in our tests of three dioxides.", "With spin–orbit coupling a gap in r²SCAN is usually too narrow, so it needn't be nearer the real one than the gap without.", "r²SCAN can choose the wrong magnetic order, or give one to a crystal that really has none."], "caution": "Some of these results are doubtful; see the notes after them.", "structure": {"cell": {"a": 6.157, "c": 15.249}, "sites": [["Sr", "3a", 0, 0, 0], ["Pb", "3a", 0, 0, 0.2239], ["Pb", "3a", 0, 0, 0.7304], ["Np", "3a", 0, 0, 0.5102], ["O", "9b", 0.0341, 0.758, 0.596], ["O", "9b", 0.0778, 0.3471, 0.108]], "relaxed_in": "r²SCAN", "starting_structure": "a calculated one from the Alexandria database"}, "values": {"electron_mass_mₑ": 15, "electron_masses_by_direction_mₑ": {"in the ab plane": 13, "along c": 25}, "electron_density_of_states_mass_mₑ": 18, "effective_density_of_conduction_states_at_300_K_per_cm3": 1.9e+21, "conduction_bottom_at": "near k = (0.43, 0.19, 0.32)", "distance_to_the_next_conduction_band_of_its_spin_eV": 0.0, "distance_to_the_conduction_bottom_of_the_other_spin_eV": 0.1, "hole_mass_mₑ": "over 50", "hole_masses_by_direction_mₑ": {"in the ab plane": "over 50", "along c": "over 50"}, "hole_density_of_states_mass_mₑ": 18, "effective_density_of_valence_states_at_300_K_per_cm3": 1.9e+21, "valence_top_at": "Γ", "distance_to_the_next_valence_band_of_its_spin_eV": 0.29, "distance_to_the_valence_top_of_the_other_spin_eV": 0.36}, "ground_state": {"method": "r²SCAN", "program": "dft", "energy_above_hull_meV_per_atom": 81, "magnetic_order": "ferromagnetic", "kind_of_order_is_decided_in_this_method": false}, "notes_on_the_results": {"notes": ["Holes, whose edge lies at Γ: 73 mₑ in the ab plane and 120 along c, with a harmonic mean of 84. Their density-of-states mass, that of one band with both spins which would hold as many carriers as all their valleys do, is 18.0 mₑ. At the edge's own wavevector, the next band of its spin lies 0.66 eV lower. Among the states within 0.1 eV of the edge, that vertical distance falls to about 0.29 eV. The other spin's edge lies about 0.36 eV lower.", "HSE06 puts the valence top at zone-boundary point k = (0, 0.5, 1), so the holes' masses may differ from these.", "The remaining notes are on the crystal's structure and ground state.", "The magnetic order is undecided, since the lowest states are too close to rank with confidence."], "on_the_method": {"known_error": "We have no test on magnets or on bands as narrow as its electrons' and holes', whose masses depend strongly on the functional, and whose real carriers often hop as small polarons."}}, "run_times": {"this_property": ["r²SCAN single point with band energies, 4 runs (10 atoms, 6×6×6 k-mesh, spin-polarised): from 37 s (bands at 320 k-points) to 63 s (bands at 309 k-points) on 16 vCPUs (Intel Xeon), summing to 3.2 min.", "r²SCAN single point with band energies (10 atoms, 6×6×6 k-mesh, bands at 1 k-point, spin-polarised): 92 s on 4 vCPUs (Intel Xeon).", "BoltzTraP2, band interpolation and Boltzmann transport (10 atoms, 10 bands, 329 irreducible k-points): 6 s on 4 vCPUs (AMD EPYC).", "Together these used 57 vCPU-minutes."]}}